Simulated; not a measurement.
{"formula": "MgGeP2", "space_group": "I-42d", "property": "point defect", "of": {"defect": "P on Ge's site"}, "method": {"name": "HSE06 supercell at one k-point, with the atoms held where r²SCAN left them after a search in PBEsol, and corrected for its size", "program": "VASP 6.6.1, with our DFT code for the band gap and the permittivities, and pydefect 0.10.1 for the correction", "known_error": "This sort of defect wasn't checked systematically, but donors' levels deeper than 0.1 eV were 0.3 eV from measured ones on average, and anion vacancies' 0.5 eV."}, "notes": ["Charges from +1 to −1 were calculated, in a supercell of 48 atoms whose images lie 10.5 Å apart. There, at one mean-value k-point, away from Γ, VASP relaxed ten defect structures with PBEsol, and then, with r²SCAN, the best at each charge that the defect held. A relaxation stops, often at its first step in the second functional, once it is predicted to gain under 4 meV more in the first or 8 meV in the second, and that gain is counted. One that runs out of steps may have up to 50 meV left. The size correction (after Kumagai and Oba) uses a static permittivity of 10.4 to 11.0 by axis.", "Only the nearest neighbours are listed, so longer bonds may be left out.", "The remaining notes are on the crystal's structure and ground state.", "The gap in r²SCAN is typically 20 to 30% too narrow, by our tests."], "caution": "Some of these results are doubtful; see the notes after them.", "values": {"host_band_gap_eV": 2.11, "stable_charges": [1, 0, -1], "transition_levels": [{"charges": "+1/0", "above_valence_band_eV": 1.86, "below_conduction_band_eV": 0.25}, {"charges": "0/-1", "above_valence_band_eV": 1.92, "below_conduction_band_eV": 0.19}]}, "structure": {"cell": {"a": 5.765, "c": 10.616}, "sites": [["Mg", "4a", 0, 0, 0], ["Ge", "4b", 0, 0, 0.5], ["P", "8d", 0.2804, 0.25, 0.125]], "relaxed_in": "r²SCAN", "starting_structure": "a calculated one from the Materials Project"}, "ground_state": {"method": "r²SCAN", "program": "our DFT code", "energy_above_hull_meV_per_atom": 4, "magnetic_order": "none"}, "notes_on_the_results": {"notes": ["VASP then ran HSE06 on three of the defect's structures and on the perfect cell, with the atoms held. Those are the states that were stable in r²SCAN or might become so, and the hybrid hasn't tested any other charge. The valence-band top is the perfect cell's highest level, moved by r²SCAN's step from its k-point to the true top, and the gap of 2.1 eV is HSE06's by our DFT code.", "As the Fermi level rises through the gap, the defect's charge goes from +1 to 0, then −1. (+1/0) lies 1.86 eV above the valence-band top and 0.25 eV below the conduction-band bottom. (0/−1) lies 1.92 eV above the valence-band top and 0.19 eV below the conduction-band bottom.", "Counting from the valence-band top, the study from r²SCAN's energies, in the same gap, has (+1/0) at 1.75 eV; (0/−1) at 1.91 eV.", "At a charge of +1, it has 4 P at 2.21 Å, where Ge had 4 P at 2.33 Å. At a charge of 0, with one unpaired electron and 85% of the atoms' spin on four P and one Ge, it has 4 P at 2.21 to 2.28 Å, where Ge had 4 P at 2.33 Å. At a charge of −1, it has 4 P at 2.24 to 2.39 Å, where Ge had 4 P at 2.33 Å, and lies 0.3 Å off the site.", "The charge 0 is stable by only 0.03 eV, which is within this method's error, so it may not be stable at all."]}, "run_times": {"this_property": ["Our DFT code, r²SCAN single point (8 atoms, 75 k-points): 6 s on 4 vCPUs (AMD EPYC).", "Our DFT code, HSE06 single point with band energies (8 atoms, 75 k-points, bands at 2 k-points): 31 s on 16 vCPUs (AMD EPYC).", "Our DFT code, r²SCAN single point with band energies (8 atoms, 5×5×5 k-mesh, bands at 4 k-points): 6 s on 4 vCPUs (AMD EPYC).", "Our DFT code, r²SCAN DFPT Γ-point phonons, permittivity and Born charges with their ground state (8 atoms, 5×5×5 k-mesh, further k-points of its own for the field's response): 55 s on 4 vCPUs (AMD EPYC 9R45).", "pydefect, finite-size charge corrections, 14 runs: 2 to 3 s each on 4 vCPUs, summing to 30 s.", "Its runs, timed or not, include those on the perfect crystal, and the semilocal search for the defect's structures."]}}